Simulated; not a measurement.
{"film": "amorphous InGaZnO₄ (cooled at 270 K/ps)", "defect": "an oxygen vacancy", "method": "Plane-wave PAW DFT in VASP 6.6.1, with the potentials In_d, Ga_d_GW, Zn, O and H, at 450 eV, in a periodic amorphous cell of about 72 metal atoms, made self-consistent at the one k-point (¼, ¼, ¼). Each run begins with a rough one in PBEsol, which in a charged cell gives a BRMIX warning, as it starts from neutral atoms. Every run is a single point at a structure that r²SCAN relaxed in our DFT code, in a cell that a learned potential had quenched. A defect's structure is a minimum from a search about one site. It needn't be the lowest there, nor its charge the stable one. The cell has one defect for about 100 O, and a uniform background cancels any charge. Its O are matched to the perfect film's by the least movement, which also names any vacant site, and a distance from the defect is from the nearest of that site and its H. The O K edge is the absorption of X-rays by one O's 1s electron, in the dipole approximation, as the mean of three polarisations. The cell is made self-consistent, without spin, with a whole 1s electron or half of one taken from that O and from the cell, in the meta-GGA r²SCAN or LAK. With that density held, the empty levels are found at four special k-points. A line's energy is its level, plus the cost in total energy of the whole hole in the same functional, plus one constant for each method, which puts crystalline ZnO's highest peak at 537.6 eV, the median of seven published spectra, which span 1.1 eV. Lines are Gaussians, 1 eV wide at half height, and there are no vibrations or excitations of a second electron. Everything is for 528 to 548 eV. The edge is where the cross-section first reaches 0.25 Mb, the mean energy is weighted by it, and a peak is a maximum that stands out by 3% of the highest. An initial-state shift is the depth of r²SCAN's 1s level with no hole, less the mean in the perfect cell. For that, the levels of the half of the atoms that lie furthest from the defect are aligned with the perfect cell's. The O is the hydroxyl's, or at a vacancy the one within 4 Å whose level the vacancy changes most, up or down. It's compared with the O at the same site of the perfect film. A film's spectrum would be the mean over all its O. The initial-state shifts aren't corrected for the charged defect's periodic images or background. In, Ga and Zn count as bonded to O within 2.65, 2.35 and 2.5 Å, and to H within 2.45, 2.2 and 2.25, and H to O within 1.3.", "film's_making": "The film is modelled by 8 cubic, periodic and stoichiometric cells of 168 atoms, with no surface and no hydrogen of their own. A learned potential cooled each from a melt, at 270 K/ps from 1,900 to 700 K, at no pressure. r²SCAN relaxed the cells to zero pressure, though a cube keeps a shear stress of about 1 GPa, and aged them: it put a vacancy (neutral, and +2) or a proton at each O, or a hydride beside each metal atom, relaxed, undid that and relaxed again, and kept any form that was over 0.04 eV lower with no O–O or metal–metal bond. A wider search can still find lower ones. A sputtered or ALD film isn't made so, and its structure may differ.", "known_errors": "At three sites in r²SCAN with a whole hole, a 3×3×3 mesh in place of the four k-points changed the cross-section by 1% on average, and moved the edge and peaks by at most 0.1 eV, though a faint peak can come or go. No larger cell was tried, and no second code has repeated a spectrum.", "lab_check": "Six measured peaks of crystalline β-Ga₂O₃, In₂O₃ and Mg(OH)₂ were compared with our nearest ones. On the scale that we had fixed beforehand, from the highest peaks of ZnO and MgO, r²SCAN's with a whole hole were 1.0 eV off on average, or 30% of the peaks' spacing, which misses our bar of 15%. That matched different peaks of MgO, so after seeing the spectra we set the scale here on ZnO alone. On it the miss is 0.5 eV (15%) with a whole hole in either functional, which is no fresh test. Half a hole does as well on the oxides, but gives no separate first peak in the hydroxide. The heights weren't checked, and we found no measured spectrum of a film like these or of a defect.", "series": "O K edges: oxygen vacancies in amorphous InGaZnO₄ (cooled at 270 K/ps)", "cell": {"name": "cell 5, site 114", "atoms_with_no_defect": "In24 Ga24 Zn24 O96", "side_Å": 12.91, "film's_density_g/cm³": 5.75}, "charge": "+2", "metals_about_the_vacant_site_in_the_perfect_film": "GaZn2", "atoms_within_4_Å_of_the_defect_or_described_below,_by_their_numbers_in_this_cell,_xyz_in_Å": "the vacant site: 0.00 0.00 0.00; Zn 63: 2.16 0.00 0.50; Zn 57: -0.74 2.25 0.21; O 85: -1.32 1.52 -1.42; O 77: 1.68 -1.82 0.47; Ga 47: -0.85 0.02 -2.37; Ga 41: 0.06 -2.55 0.79; Ga 28: -1.99 -0.22 1.79; O 86: -1.63 -1.91 1.01; O 109: -0.33 -0.55 2.70; O 164: -1.33 1.60 1.86; O 102: 0.88 -0.60 -2.59; O 107: -1.81 -1.46 -1.77; O 79: 1.95 1.03 2.04; O 150: -3.23 -0.11 0.35; Ga 39: 0.44 1.14 3.09; O 157: 3.13 0.72 -0.95; Zn 59: 2.17 0.89 -2.72; Ga 31: -3.05 -1.92 -0.28; O 113: 0.42 3.69 0.12; O 91: -0.51 -3.69 -0.66", "about_this_form": ["The perfect film here is a lower form of the cell, to which the search for this defect led.", "The film doesn't go back once this defect is undone, so its changes include a lasting rearrangement."], "O": "atom 164", "is": "the most changed O within 4 Å", "neighbours_(and_how_many_O_each_metal_has)": "Zn at 1.87 Å (3 O), Ga at 1.94 Å (5 O), In at 2.18 Å (6 O), Ga at 2.20 Å (5 O)", "from_the_defect_Å": 2.79, "in_the_perfect_film": "Ga at 1.87 Å (5 O), Zn at 1.90 Å (4 O), In at 2.05 Å (6 O)", "moved_from_there_Å": 0.28, "initial-state_shift_in_r²SCAN_eV": 0.49, "of_which_the_change_from_the_perfect_film_eV": 1.02, "absorption_in_the_perfect_film": {"cross-section_in_Mb_at_every_0.5_eV_from_528_eV": {"r²SCAN, whole hole": "0.00 0.00 0.00 0.00 0.00 0.02 0.05 0.09 0.15 0.25 0.41 0.69 1.04 1.19 1.08 0.94 0.79 0.69 0.63 0.63 0.72 0.75 0.62 0.56 0.58 0.57 0.62 0.66 0.58 0.44 0.37 0.36 0.33 0.31 0.33 0.32 0.30 0.29 0.30 0.33 0.37", "r²SCAN, half a hole": "0.00 0.00 0.00 0.01 0.02 0.05 0.08 0.12 0.17 0.25 0.41 0.63 0.81 1.01 1.12 1.06 0.95 0.82 0.73 0.78 0.93 0.89 0.77 0.75 0.70 0.68 0.78 0.87 0.73 0.57 0.53 0.45 0.39 0.38 0.39 0.36 0.35 0.34 0.37 0.41 0.41", "LAK, whole hole": "0.00 0.00 0.00 0.00 0.01 0.02 0.05 0.10 0.16 0.26 0.43 0.71 1.04 1.17 1.06 0.93 0.79 0.68 0.61 0.61 0.70 0.70 0.58 0.52 0.54 0.53 0.58 0.63 0.56 0.43 0.37 0.36 0.33 0.31 0.33 0.31 0.29 0.29 0.30 0.33 0.36"}, "peaks_in_eV_(and_Mb)": {"r²SCAN, whole hole": "534.5 (1.19), 538.3 (0.76), 541.4 (0.66)", "r²SCAN, half a hole": "535.0 (1.12), 538.1 (0.94), 541.4 (0.87)", "LAK, whole hole": "534.4 (1.17), 538.2 (0.72), 541.5 (0.63)"}, "edge_eV": {"r²SCAN, whole hole": 532.5, "r²SCAN, half a hole": 532.5, "LAK, whole hole": 532.45}, "mean_energy_eV": {"r²SCAN, whole hole": 538.67, "r²SCAN, half a hole": 538.99, "LAK, whole hole": 538.62}}, "absorption_with_the_defect": {"cross-section_in_Mb_at_every_0.5_eV_from_528_eV": {"r²SCAN, whole hole": "0.00 0.00 0.00 0.00 0.00 0.00 0.02 0.06 0.16 0.32 0.50 0.67 0.84 1.12 1.30 1.12 1.00 0.98 0.89 0.77 0.64 0.60 0.62 0.52 0.41 0.41 0.46 0.50 0.53 0.48 0.39 0.30 0.27 0.30 0.30 0.28 0.29 0.31 0.32 0.34 0.36", "r²SCAN, half a hole": "0.00 0.00 0.00 0.00 0.00 0.01 0.04 0.10 0.20 0.33 0.46 0.59 0.72 0.96 1.16 1.18 1.21 1.27 1.17 0.96 0.85 0.91 0.85 0.65 0.55 0.57 0.61 0.63 0.64 0.58 0.45 0.37 0.38 0.38 0.33 0.32 0.35 0.36 0.37 0.39 0.39", "LAK, whole hole": "0.00 0.00 0.00 0.00 0.00 0.01 0.03 0.09 0.21 0.35 0.50 0.63 0.80 1.14 1.29 1.09 0.98 0.96 0.87 0.72 0.58 0.56 0.59 0.49 0.39 0.40 0.44 0.47 0.50 0.47 0.38 0.30 0.28 0.30 0.30 0.28 0.28 0.30 0.32 0.34 0.35"}, "peaks_in_eV_(and_Mb)": {"r²SCAN, whole hole": "534.9 (1.30), 542.0 (0.53)", "r²SCAN, half a hole": "536.5 (1.27), 538.6 (0.92), 541.8 (0.64)", "LAK, whole hole": "534.9 (1.30), 542.0 (0.51)"}, "edge_eV": {"r²SCAN, whole hole": 532.28, "r²SCAN, half a hole": 532.2, "LAK, whole hole": 532.15}, "mean_energy_eV": {"r²SCAN, whole hole": 538.44, "r²SCAN, half a hole": 538.71, "LAK, whole hole": 538.39}}, "change_from_the_perfect_film_eV": {"edge": {"r²SCAN, whole hole": -0.22, "r²SCAN, half a hole": -0.3, "LAK, whole hole": -0.3}, "mean energy": {"r²SCAN, whole hole": -0.23, "r²SCAN, half a hole": -0.28, "LAK, whole hole": -0.23}}, "run_times": ["r²SCAN ground state, with core levels and field gradients, in VASP, 2 runs (167 to 168 atoms): 504 to 588 s each on 16 vCPUs (AMD EPYC, Intel Xeon).", "r²SCAN single point with a core hole, and its absorption at that density, in VASP, 2 runs (167 to 168 atoms): 2,245 to 2,386 s each on 16 vCPUs (Intel Xeon).", "r²SCAN single point with half a core hole, and its absorption at that density, in VASP, 2 runs (167 to 168 atoms): 2,216 to 2,338 s each on 16 vCPUs (AMD EPYC, Intel Xeon).", "LAK single point with a core hole, and its absorption at that density, in VASP, 2 runs (167 to 168 atoms): 1,528 to 2,032 s each on 16 vCPUs (Intel Xeon).", "LAK ground state, with core levels and field gradients, in VASP, 2 runs (167 to 168 atoms): 971 to 4,141 s each on 16 vCPUs (AMD EPYC, Intel Xeon)."]}